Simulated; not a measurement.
{"formula": "SrCu4As2", "space_group": "R-3m", "property": "relaxed structure and formation energy", "method": {"name": "r²SCAN", "program": "dft", "known_error": "On compounds other than oxides and halides in our tests, it missed measured formation enthalpies by 0.06 eV per atom and volumes by 1.6% on average. Its competing phases and elements may have used one too. Put on one zero, their energies agreed within 0.13 meV per atom in nine of ten, but about one magnetic run in fifty ended in another state."}, "notes": ["A learned potential took the relaxation's first steps, and DFT finished it. No distortion of lower symmetry was looked for, except any that an order of spins or orbitals brings, so the crystal may be unstable against one.", "The hull is built from a list of measured and predicted phases of these elements, in the same method. Most of those were relaxed by a learned potential and then loosely by DFT, which in a few left the potential's cell as it was.", "In our tests the cohesive energies of 22 transition metals missed by 0.4 eV per atom on average, and a compound carries its elements' errors in proportion.", "The states at the Fermi level are averaged over about 0.1 eV.", "A label such as Cu1 counts that element's sites, in the structure's order.", "Our list of phases has no other structure of this formula, so none was compared."], "caution": "Some of these results are doubtful; see the notes after them.", "structure": {"cell": {"a": 4.159, "c": 23.598}, "sites": [["Sr", "3a", 0, 0, 0], ["Cu", "6c", 0, 0, 0.1447], ["Cu", "6c", 0, 0, 0.4412], ["As", "6c", 0, 0, 0.2476]], "relaxed_in": "r²SCAN", "before_relaxation": {"source": "a measured one from the Crystallography Open Database", "space_group": "R-3m", "cell": {"a": 4.203, "c": 23.452}, "sites": [["Sr", "3a", 0, 0, 0], ["Cu", "6c", 0, 0, 0.1434], ["Cu", "6c", 0, 0, 0.4385], ["As", "6c", 0, 0, 0.2474]]}}, "values": {"formation_energy_eV_per_atom": -0.407, "energy_above_hull_meV_per_atom": 28, "cohesive_energy_eV_per_atom": 3.71, "band_gap_eV": 0.0, "states_at_fermi_level_per_eV_per_atom": 0.21, "unenhanced_sommerfeld_coefficient_mJ_per_K2_per_mol_of_atoms": 0.5, "density_g_per_cm3": 6.93, "volume_Å3_per_atom": 16.83, "magnetic_order": "none", "dimensions_of_bonding": 3, "is_polar": false, "nearest_neighbours_Å": {"Cu–As": 2.43, "Sr–As": 3.14}, "neighbours": {"Sr": "6 As at 3.14 Å [SrAs₆ octahedron, angles 83 to 97°]", "Cu1": "4 As (1 at 2.43 and 3 at 2.77 Å) and 6 Cu (3 at 2.55 and 3 at 2.62 Å) [CuAs₄ tetrahedron, uneven bonds, angles 97 to 120°]", "Cu2": "3 As at 2.46 Å and 4 Cu (3 at 2.55 and 1 at 2.78 Å)", "As": "7 Cu (1 at 2.43, 3 at 2.46 and 3 at 2.77 Å) and 3 Sr at 3.14 Å"}, "shortest_distances_of_other_pairs_Å": {"Sr–Cu": 3.41}, "lowest_mixture_of_other_formulas": [{"formula": "SrCu2As2", "space_group": "P4/nmm", "share_of_atoms": 0.714, "formation_energy_eV_per_atom": -0.609, "structure_is_by_analogy": true}, {"formula": "Cu", "share_of_atoms": 0.286}], "energy_above_that_mixture_meV_per_atom": 28}, "measured": ["Measured at an unlisted temperature: a = 4.203 Å and c = 23.452 Å (Dünner and Mewis, Zeitschrift für anorganische und allgemeine Chemie 625, 625, 1999; COD 1521016). The relaxed volume is 1.5% smaller. In the measured cell, the relaxed fractional coordinates put every atom within 0.07 Å of its measured place.", "Measured: volume 17.08 Å³/atom (diffraction)."], "notes_on_the_results": {"notes": ["In a separate calculation of its elastic constants at 0 K, a strain lowered the structure's energy, so it came out mechanically unstable. These values are for it undistorted.", "The formation energy is relative to fcc Sr (ferromagnetic in r²SCAN, unlike the real metal; the moments lower it by about 8 meV per atom), fcc Cu and black As (not its usual form).", "The relaxed crystal is itself among the listed phases, one from the Materials Project, and the Materials Project or the COD lists a sample in its space group.", "No lower state came from starting with parallel spins.", "Its electrons could fill whole bands, but these overlap the next by at least 0.82 eV."]}, "run_times": {"relaxation_and_ground_state": ["r²SCAN single point, 5 runs (7 atoms): from 6 s (338 k-points, spin-polarised, light settings) to 16 s (864 k-points) on 4 vCPUs (Intel Xeon), summing to 51 s.", "r²SCAN relaxation (7 atoms, 392 k-points, 5 steps): 14 s on 4 vCPUs (Intel Xeon 6975P-C).", "r²SCAN single point with band energies (7 atoms, 400 k-points, bands at 213 k-points): 30 s on 4 vCPUs (Intel Xeon Platinum 8259CL).", "Together these used 6.3 vCPU-minutes."]}}